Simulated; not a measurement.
{"formula": "AlTiNbO6", "space_group": "P4_2nm", "property": "spin–orbit splittings at the band edges", "method": {"name": "r²SCAN with spin–orbit coupling", "program": "dft", "known_error": "In our tests on 11 semiconductors with no atom heavier than tellurium, r²SCAN's split-off energies were typically 5% under the measured ones (in Carrier and Wei, arXiv:cond-mat/0403409), while its gaps are usually too narrow, and its spin splittings have had only one test against measurement (Sakano et al., arXiv:1205.3005)."}, "notes": ["The bands, and so the gap, were made self-consistent with spin–orbit coupling, with no atom moved.", "The remaining notes are on the crystal's structure and ground state.", "The gap in r²SCAN is typically 20 to 30% too narrow, by our tests."], "structure": {"cell": {"a": 4.578, "c": 8.86}, "sites": [["Al", "2a", 0, 0, 0], ["Ti", "2a", 0, 0, 0.3308], ["Nb", "2a", 0, 0, 0.666], ["O", "4c", 0.1913, 0.1913, 0.1625], ["O", "4c", 0.1953, 0.1953, 0.8384], ["O", "4c", 0.2006, 0.2006, 0.4989]], "relaxed_in": "r²SCAN", "starting_structure": "a guess, made by putting other elements into a known structure and scaling its cell"}, "values": {"r²SCAN_gap_without_the_coupling_eV": 2.36, "r²SCAN_gap_with_the_coupling_eV": 2.36, "valence_top_at": "Γ", "conduction_bottom_at": "Γ", "valence_spin_splitting_meV": 0, "valence_spin_splitting_coefficient_α_eV_Å": "under 0.05", "conduction_spin_splitting_meV": 0, "conduction_spin_splitting_coefficient_α_eV_Å": "under 0.05"}, "ground_state": {"method": "r²SCAN", "program": "dft", "energy_above_hull_meV_per_atom": 36, "magnetic_order": "none"}, "notes_on_the_results": {"notes": ["Without the coupling, neither edge is a threefold level that lies clear of the other bands, so no split-off energy is given.", "Spins at the valence edge: the band's two branches lie within 1 meV of each other. Near Γ they have no splitting that is linear in k, or one with a coefficient under 0.05 eV Å.", "Spins at the conduction edge: the band's two branches lie within 1 meV of each other. Near Γ they have no splitting that is linear in k, or one with a coefficient under 0.05 eV Å."]}, "run_times": {"this_property": ["r²SCAN+SOC single point with band energies (18 atoms, 75 k-points, with a search for the band edges over many further k-points): 30 s on 16 vCPUs (AMD EPYC)."]}}